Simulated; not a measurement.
{"formula": "Fe2Rh9Zn", "space_group": "P4/mmm", "property": "electric field gradients and quadrupole couplings", "method": {"name": "r²SCAN", "program": "dft", "known_error": "In our tests on 74 crystals, none a known magnet or with a U, 83 quadrupole couplings lay typically 10% from the measured ones, but small ones can be far off, and in four salts with nearly degenerate d orbitals Fe's Mössbauer splittings were mostly 1.6 to 3 times too large."}, "notes": ["The gradients are for atoms at rest. Vzz is the tensor's principal value of largest size. A coupling is the size of eQVzz/h, for the isotope's tabulated quadrupole moment Q (Stone, IAEA, INDC(NDS)-0833, 2021). A site's number counts its element's sites in the structure's order.", "The gradients are those of the magnetic state, whose order, uneven filling of the orbitals or slight distortion can give a site a gradient or an asymmetry that the structure's symmetry forbids. Where it makes a site's atoms differ, the largest is given. An NQR line leaves out the hyperfine field of that order, which would split it.", "The remaining notes are on the crystal's structure and ground state.", "r²SCAN puts the magnetic metals Cr, Fe and Co too low in energy beside many of their compounds, so one that has been made can seem unstable, most of all where that element is among its competing phases.", "r²SCAN can give a metal moments that are too large, or that the real one lacks, and can choose the wrong order."], "caution": "Some of these results are doubtful; see the notes after them.", "structure": {"cell": {"a": 3.781, "c": 11.356}, "sites": [["Fe", "2g", 0, 0, 0.3317], ["Rh", "1c", 0.5, 0.5, 0], ["Rh", "2e", 0, 0.5, 0.5], ["Rh", "2h", 0.5, 0.5, 0.3355], ["Rh", "4i", 0, 0.5, 0.1694], ["Zn", "1a", 0, 0, 0]], "relaxed_in": "r²SCAN", "starting_structure": "a calculated one from the Alexandria database"}, "values": {"sites": {"Fe": {"Vzz_1e21_V_per_m2": -0.14, "asymmetry": 0.0}, "Rh1": {"Vzz_1e21_V_per_m2": -0.67, "asymmetry": 0.0}, "Rh2": {"Vzz_1e21_V_per_m2": -1.18, "asymmetry": 0.07}, "Rh3": {"Vzz_1e21_V_per_m2": -1.03, "asymmetry": 0.0}, "Rh4": {"Vzz_1e21_V_per_m2": 0.59, "asymmetry": 0.97}, "Zn": {"Vzz_1e21_V_per_m2": 0.46, "asymmetry": 0.0, "Vzz_axis": "along c", "isotope": "67Zn", "quadrupole_coupling_size_MHz": 1.35, "highest_NQR_line_MHz": 0.404}}}, "ground_state": {"method": "r²SCAN", "program": "dft", "energy_above_hull_meV_per_atom": 61, "magnetic_order": "antiferromagnetic"}, "notes_on_the_results": {"notes": ["At Fe, Rh1, Rh2, Rh3 and Rh4, a coarser mesh of k-points may change the gradient by up to a quarter, or by 0.04 × 10²¹ V/m² where it is small.", "Where the asymmetry is near 1, Vzz's sign and axis say little."]}, "run_times": {"this_property": ["r²SCAN single point with electric field gradients, 2 runs (12 atoms, spin-polarised): 72 s (486 k-points) and 3.1 min (1,152 k-points) on 16 vCPUs (Intel Xeon)."]}}